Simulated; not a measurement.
{"formula": "SrEuNiO2Br2", "space_group": "I4mm", "property": "effective masses", "method": {"name": "r²SCAN+U without spin–orbit coupling or phonons, as the bare bands' conductivity masses, averaged over each edge's carriers at 300 K", "program": "The DFT code and BoltzTraP2 26.3.1"}, "notes": ["A carrier's mass is the harmonic mean over directions.", "The distance to the next band is the least at one k-point, among the states within 0.1 eV of the edge.", "The masses are averaged over magnetic domains.", "Spin–orbit coupling on its heavy atoms can change the masses markedly.", "The moments are held in their order, which a real crystal may have lost at 300 K. Another order, even of nearly the same energy, can halve or double a heavy mass.", "Values are capped at 50 mₑ. A heavier mass is only rough, and the interpolation's noise can make it far too light.", "These masses can depend strongly on the U, and with the same U two codes differed by a quarter in one of our tests. Real carriers in such a crystal may hop as small polarons, which are left out.", "The remaining notes are on the crystal's structure and ground state.", "r²SCAN can make the volume of a compound of divalent Eu 5% too small.", "Going by its formulas, the lowest mixture of competing phases holds more trivalent Eu than the crystal does. r²SCAN binds that ion too weakly, and so puts the crystal too low against that mixture, by up to about 40 meV per atom.", "r²SCAN puts europium's filled 4f states too high, so the real gap may be much wider than r²SCAN's.", "r²SCAN+U can choose the wrong magnetic order, or give one to a crystal that really has none."], "caution": "Some of these results are doubtful; see the notes after them.", "structure": {"cell": {"a": 4.059, "c": 16.7}, "sites": [["Sr", "2a", 0, 0, 0], ["Eu", "2a", 0, 0, 0.1907], ["Ni", "2a", 0, 0, 0.597], ["O", "4b", 0, 0.5, 0.098], ["Br", "2a", 0, 0, 0.4222], ["Br", "2a", 0, 0, 0.7702]], "relaxed_in": "r²SCAN+U (U = 2.4 eV on Ni)", "starting_structure": "a calculated one from the Open Quantum Materials Database"}, "values": {"electron_mass_mₑ": 19, "electron_masses_by_direction_mₑ": {"in the ab plane": 50, "along c": 8.3}, "electron_density_of_states_mass_mₑ": 16, "effective_density_of_conduction_states_at_300_K_per_cm3": 1.6e+21, "distance_to_the_next_conduction_band_of_its_spin_eV": 1.12, "hole_mass_mₑ": "over 50", "hole_masses_by_direction_mₑ": {"in the ab plane": 46, "along c": "over 50"}, "hole_density_of_states_mass_mₑ": 25, "effective_density_of_valence_states_at_300_K_per_cm3": 3e+21, "distance_to_the_next_valence_band_of_its_spin_eV": 0.0}, "ground_state": {"method": "r²SCAN+U", "program": "dft", "energy_above_hull_meV_per_atom": 133, "magnetic_order": "antiferromagnetic"}, "notes_on_the_results": {"notes": ["Holes: 46.4 mₑ in the ab plane and 930 along c, with a harmonic mean of 68. Their density-of-states mass, with all bands and valleys, is 24.5 mₑ. At the edge's own wavevector, the next band of its spin lies 0.07 eV lower. Among the states within 0.1 eV of the edge, that vertical distance falls to zero.", "The gap of these bands, 0.11 eV, is well under HSE06's, 1.55, so their edges may be other states than the real ones, or have other shapes.", "The real crystal may be a metal, without these band edges.", "The magnetic cell is twice as large as the crystal's primitive cell. That folds the bands, so the next band can be the same one, brought from another wavevector.", "r²SCAN+U puts europium's filled 4f states too high, so the holes here may be theirs where a real crystal's aren't.", "The remaining notes are on the crystal's structure and ground state.", "The lowest calculated mixture of competing phases rests on the fitted energy of Ni, with which that metal's compounds are usually off by 0.1 eV for each of its atoms, and seldom by over 0.3. Alloys and other metal-rich compounds of Ni are left out in r²SCAN+U, and one of them might lower the mixture."], "on_the_method": {"known_error": "We have no test on magnets or on bands as narrow as its electrons' and holes', whose masses depend strongly on the functional and the U, and whose real carriers often hop as small polarons."}}, "run_times": {"this_property": ["r²SCAN+U single point with band energies, 6 runs (14 atoms, 288 k-points, spin-polarised): from 32 s (bands at 14 k-points) to 2.1 min (bands at 320 k-points) on 16 vCPUs (Intel Xeon), summing to 7.5 min.", "BoltzTraP2, band interpolation and Boltzmann transport (14 atoms, 16 bands, 179 irreducible k-points): 6 s on 4 vCPUs (AMD EPYC).", "Together these used 2.0 vCPU-hours."]}}